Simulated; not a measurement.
{"formula": "CaAu4Sn", "space_group": "F-43m", "property": "relaxed structure and formation energy", "method": {"name": "r²SCAN", "program": "dft", "known_error": "On alloys and other crystals with few anions or none in our tests, it missed measured formation enthalpies by 0.05 eV per atom and volumes by 1.5% on average. Its competing phases and elements may have used any of our builds. Put on one zero, their energies agreed within 0.13 meV per atom in nine of ten, but about one magnetic run in fifty ended in another state."}, "notes": ["A learned potential took the relaxation's first steps, and DFT finished it. No distortion of lower symmetry was looked for, except any that an order of spins or orbitals brings, so the crystal may be unstable against one.", "The values with spin–orbit coupling rest on a further run, with no atom moved. All the others leave it out.", "The hull is built from a list of measured and predicted phases of these elements, in the same method. Most of those were relaxed by a learned potential and then loosely by DFT, which in a few left the potential's cell as it was.", "In our tests the cohesive energies of 22 transition metals missed by 0.4 eV per atom on average, and a compound carries its elements' errors in proportion.", "The states at the Fermi level are averaged over about 0.1 eV.", "The formation energy is relative to fcc Ca, fcc Au and grey Sn.", "Our list of phases has no other structure of this formula, so none was compared.", "r²SCAN puts grey tin, the reference for Sn, about 0.1 eV per atom too far below white tin, the metal (against the real difference in Mehl et al., arXiv:2010.07168). So a metal's formation energy can be about 0.1 eV too high for each Sn atom, as our fit to measured intermetallics also finds, with a wide scatter. That changes its energy above the hull only where elemental Sn is a competing phase."], "values": {"formation_energy_eV_per_atom": -0.401, "energy_above_hull_meV_per_atom": 62, "cohesive_energy_eV_per_atom": 3.57, "band_gap_eV": 0.0, "states_at_fermi_level_per_eV_per_atom": 0.2, "unenhanced_sommerfeld_coefficient_mJ_per_K2_per_mol_of_atoms": 0.47, "density_g_per_cm3": 12.69, "volume_Å3_per_atom": 20.65, "magnetic_order": "none", "formation_energy_with_spin_orbit_eV_per_atom": -0.405, "band_gap_with_spin_orbit_eV": 0.0, "states_at_fermi_level_with_spin_orbit_per_eV_per_atom": 0.21, "dimensions_of_bonding": 3, "is_polar": false, "nearest_neighbours_Å": {"Au–Au": 2.8, "Au–Sn": 3.28, "Ca–Au": 3.28}, "neighbours": {"Ca": "12 Au at 3.28 Å and 4 Sn at 3.43 Å", "Au": "6 Au at 2.80 Å, 3 Ca at 3.28 Å and 3 Sn at 3.28 Å [icosahedron]", "Sn": "12 Au at 3.28 Å and 4 Ca at 3.43 Å"}, "lowest_mixture_of_other_formulas": [{"formula": "Ca2Au7", "space_group": "Cmcm", "share_of_atoms": 0.536, "formation_energy_eV_per_atom": -0.571, "structure_is_by_analogy": true}, {"formula": "AuSn", "space_group": "P6_3/mmc", "share_of_atoms": 0.262, "formation_energy_eV_per_atom": -0.13, "structure_is_from": "the Materials Project"}, {"formula": "Ca4Au10Sn3", "space_group": "Cmce", "share_of_atoms": 0.202, "formation_energy_eV_per_atom": -0.61, "structure_is_by_analogy": true}], "energy_above_that_mixture_meV_per_atom": 62}, "structure": {"cell": {"a": 7.914}, "sites": [["Ca", "4a", 0, 0, 0], ["Au", "16e", 0.6251, 0.6251, 0.6251], ["Sn", "4c", 0.25, 0.25, 0.25]], "relaxed_in": "r²SCAN", "before_relaxation": {"source": "a calculated one from the Alexandria database", "space_group": "F-43m", "cell": {"a": 7.998}, "sites": [["Ca", "4a", 0, 0, 0], ["Au", "16e", 0.6251, 0.6251, 0.6251], ["Sn", "4c", 0.25, 0.25, 0.25]]}}, "notes_on_the_results": {"notes": ["The relaxed crystal is itself among the listed phases, one from Alexandria.", "No lower state came from starting with parallel or opposed spins.", "It has no gap, as the valence and conduction bands overlap, by at least 0.46 eV.", "With spin–orbit coupling it has no gap, as the valence and conduction bands overlap by at least 0.63 eV. Without it there is none, as they overlap by at least 0.46 eV. The two overlaps come from different k-points, so a change in them needn't all be the coupling's."]}, "run_times": {"relaxation_and_ground_state": ["The learned potential PET-MAD, first guess at the structure, which DFT may not use (6 atoms): 9 s on 4 vCPUs (AMD EPYC).", "r²SCAN single point, 9 runs: from 4 s (6 atoms, 4×4×4 k-mesh, spin-polarised) to 35 s (12 atoms, 216 k-points, spin-polarised, light settings) on 4 vCPUs (AMD EPYC), summing to 86 s.", "r²SCAN single point (12 atoms, 256 k-points, spin-polarised, light settings): 16 s on 16 vCPUs (AMD EPYC).", "r²SCAN relaxation (6 atoms, 7×7×7 k-mesh, 4 steps): 7 s on 4 vCPUs (AMD EPYC).", "r²SCAN single point with band energies, 3 runs (6 atoms, 7×7×7 k-mesh): from 6 s (bands at 18 k-points) to 32 s (bands at 201 k-points) on 4 vCPUs (AMD EPYC), summing to 47 s.", "r²SCAN single point with density of states (6 atoms, 6×6×6 k-mesh, 12×12×12 k-mesh for the density of states): 13 s on 4 vCPUs (AMD EPYC).", "r²SCAN+SOC single point with density of states (6 atoms, 6×6×6 k-mesh, 12×12×12 k-mesh for the density of states): 16 s on 16 vCPUs (AMD EPYC).", "r²SCAN+SOC single point with band energies (6 atoms, 6×6×6 k-mesh, bands at 10 k-points): 13 s on 4 vCPUs (AMD EPYC).", "Together these used 20 vCPU-minutes."]}}